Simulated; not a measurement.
{"formula": "YScCu2As4", "space_group": "P4mm", "property": "surface energy and work function", "of": {"face": "(1 0 2)", "terminations": ["Cu, with YAs at 0.13 Å beneath it as cut", "As, with ScCu at 0.13 Å beneath it as cut"]}, "method": {"name": "r²SCAN on a slab", "program": "dft", "known_error": "In our r²SCAN tests, work functions were 0.2 eV too low on average and up to 0.7 (37 faces of 16 crystals), and five elements' mean surface energies within 21% of measurement; compounds' are untested."}, "notes": ["The surface stress is rough: in our test on one face of a metal, it went from 0.8 to 1.9 N/m with the mesh and the thickness.", "The slab's two sides differ, so its energy and stress are their means, and any pair of numbers is in the order of the terminations.", "The slab is bare and stoichiometric. A learned potential (PET-OMat) chose its cut and starting positions, from which r²SCAN relaxed it, with its middle held. A reconstruction may have been missed, and no other thickness was tried."], "structure": {"cell": {"a": 3.828, "c": 9.723}, "sites": [["Y", "1a", 0, 0, 0], ["Sc", "1b", 0.5, 0.5, 0.4658], ["Cu", "2c", 0.5, 0, 0.7248], ["As", "1a", 0, 0, 0.5629], ["As", "1b", 0.5, 0.5, 0.8882], ["As", "2c", 0.5, 0, 0.2419]], "relaxed_in": "r²SCAN", "starting_structure": "a calculated one from the Open Quantum Materials Database", "slab": {"atoms": 32, "thickness_A": 12.0, "surface_cell": {"a": 3.83, "b": 12.38, "gamma": 90.0}}}, "values": {"mean_surface_energy_J_per_m2": 0.9, "work_function_eV": [4.11, 4.33], "mean_tensile_surface_stress_averaged_over_directions_N_per_m": 0.7, "outer_atoms_move_out_from_slab_middle_A": [{"Cu": -0.36}, {"As": 0.14}]}, "ground_state": {"method": "r²SCAN", "program": "dft", "energy_above_hull_meV_per_atom": 14, "magnetic_order": "none"}, "notes_on_the_results": {"notes": ["The cut breaks 6.3 Sc–As (2.87 to 2.90 Å), 6.3 Sc–Cu (3.16 Å), 6.3 Y–As (2.92 to 3.03 Å), 6.3 Y–Cu (3.29 Å), 4.2 As–As (2.71 Å), 4.2 Cu–As (2.48 to 2.49 Å) and 4.2 Cu–Cu (2.71 Å) bonds per nm², for the two new faces together.", "Another cut of this face gives 0.95 J/m², as the mean of its two sides."]}, "run_times": {"this_property": ["The learned potential PET-OMat, first guess at the structure, which DFT may not use (8 atoms): 6 s on 4 vCPUs (AMD EPYC).", "The learned potential PET-OMat, screening and relaxations of candidate slabs, 3 runs (at most 112 atoms): from 21 s (1 face) to 2.4 min (12 faces) on 16 vCPUs, summing to 3.4 min.", "r²SCAN relaxation in a fixed cell, 5 runs (cell with vacuum): from 35 s (16 atoms, 100 k-points, 4 steps) to 4.7 min (64 atoms, 15 k-points, 6 steps) on 16 vCPUs (Intel Xeon), summing to 13 min.", "r²SCAN single point, 7 runs: from 36 s (16 atoms, 225 k-points, cell with vacuum) to 3.0 min (32 atoms, 120 k-points, cell with vacuum) on 16 vCPUs, summing to 9.2 min.", "r²SCAN single point, 3 runs (8 atoms): from 62 s (1,575 k-points) to 3.1 min (1,650 k-points) on 4 vCPUs (Intel Xeon), summing to 6.0 min.", "Together these used 7.2 vCPU-hours.", "These runs were for 5 cuts of its faces together."]}}